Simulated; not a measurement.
{"formula": "SrPt2Zn2", "space_group": "P4/nmm", "property": "relaxed structure and formation energy", "method": {"name": "r²SCAN", "program": "our DFT code", "known_error": "On alloys and other crystals with few anions or none in our tests, it missed measured formation enthalpies by 0.05 eV per atom and volumes by 1.5% on average. Its competing phases and elements may have used any of our builds. Put on one zero, their energies agreed within 0.13 meV per atom in nine of ten, but about one magnetic run in fifty ended in another state."}, "notes": ["A learned potential took the relaxation's first steps, and DFT finished it. No distortion of lower symmetry was looked for, except any that an order of spins or orbitals brings, so the crystal may be unstable against one.", "The values with spin–orbit coupling rest on a further run, with no atom moved. All the others leave it out. In our tests on six compounds, our DFT code and VASP differed by 0.01 eV per atom on average in the coupling's effect on the formation energy.", "The hull is built from a list of measured and predicted phases of these elements, in the same method. Most of those were relaxed by a learned potential and then loosely by DFT, which in a few left the potential's cell as it was.", "In our tests the cohesive energies of 22 transition metals missed by 0.4 eV per atom on average, and a compound carries its elements' errors in proportion.", "The states at the Fermi level are averaged over about 0.1 eV.", "A label such as Pt1 counts that element's sites, in the structure's order.", "The formation energy is relative to fcc Sr (ferromagnetic in r²SCAN, unlike the real metal; the moments lower that metal by about 8 meV per Sr atom), fcc Pt and hcp Zn."], "values": {"formation_energy_eV_per_atom": -0.762, "energy_above_hull_meV_per_atom": 1, "cohesive_energy_eV_per_atom": 3.98, "band_gap_eV": 0.0, "states_at_fermi_level_per_eV_per_atom": 0.31, "unenhanced_sommerfeld_coefficient_mJ_per_K2_per_mol_of_atoms": 0.72, "density_g_per_cm3": 10.43, "volume_Å3_per_atom": 19.37, "magnetic_order": "none", "formation_energy_with_spin_orbit_eV_per_atom": -0.728, "band_gap_with_spin_orbit_eV": 0.0, "states_at_fermi_level_with_spin_orbit_per_eV_per_atom": 0.23, "dimensions_of_bonding": 3, "is_polar": false, "nearest_neighbours_Å": {"Pt–Zn": 2.52, "Sr–Zn": 3.26}, "neighbours": {"Sr": "8 Zn (4 at 3.26 and 4 at 3.44 Å) and 8 Pt (4 at 3.30 and 4 at 3.35 Å)", "Pt1": "4 Zn at 2.54 Å, 4 Pt at 3.03 Å and 4 Sr at 3.35 Å [distorted cuboctahedron]", "Pt2": "5 Zn (1 at 2.52 and 4 at 2.55 Å) and 4 Sr at 3.30 Å", "Zn1": "4 Pt at 2.55 Å, 4 Zn at 3.03 Å and 4 Sr at 3.44 Å [distorted cuboctahedron]", "Zn2": "5 Pt (1 at 2.52 and 4 at 2.54 Å) and 4 Sr at 3.26 Å"}, "lowest_mixture_of_other_formulas": [{"formula": "SrPt3Zn2", "space_group": "P6/mmm", "share_of_atoms": 0.4, "formation_energy_eV_per_atom": -0.828, "structure_is_from": "Alexandria"}, {"formula": "SrPt2Zn3", "space_group": "P6/mmm", "share_of_atoms": 0.4, "formation_energy_eV_per_atom": -0.689, "structure_is_by_analogy": true}, {"formula": "SrPtZn", "space_group": "P6_3/mmc", "share_of_atoms": 0.2, "formation_energy_eV_per_atom": -0.778, "structure_is_from": "Alexandria"}], "energy_above_that_mixture_meV_per_atom": 1}, "structure": {"origin_choice": 2, "cell": {"a": 4.287, "c": 10.542}, "sites": [["Sr", "2c", 0.25, 0.25, 0.2444], ["Pt", "2a", 0.75, 0.25, 0], ["Pt", "2c", 0.25, 0.25, 0.6315], ["Zn", "2b", 0.75, 0.25, 0.5], ["Zn", "2c", 0.25, 0.25, 0.8704]], "relaxed_in": "r²SCAN", "before_relaxation": {"source": "a calculated one from the Alexandria database", "space_group": "P4/nmm", "origin_choice": 2, "cell": {"a": 4.32, "c": 10.701}, "sites": [["Sr", "2c", 0.25, 0.25, 0.2439], ["Pt", "2a", 0.75, 0.25, 0], ["Pt", "2c", 0.25, 0.25, 0.633], ["Zn", "2b", 0.75, 0.25, 0.5], ["Zn", "2c", 0.25, 0.25, 0.8702]]}}, "notes_on_the_results": {"notes": ["Another structure of this formula, one from OQMD in space group I4/mmm, lies 14 meV per atom above the crystal.", "No lower state came from starting with parallel spins."]}, "run_times": {"relaxation_and_ground_state": ["The learned potential PET-MAD, first guess at the structure, which DFT may not use (10 atoms): 13 s on 4 vCPUs (AMD EPYC).", "Our DFT code, r²SCAN single point, 5 runs (10 atoms): from 12 s (192 k-points, light settings) to 24 s (432 k-points) on 4 vCPUs (Intel Xeon), summing to 1.7 min.", "Our DFT code, r²SCAN relaxation (10 atoms, 196 k-points, 5 steps): 29 s on 4 vCPUs (Intel Xeon).", "Our DFT code, r²SCAN single point with band energies (10 atoms, 256 k-points, bands at 115 k-points): 15 s on 16 vCPUs (Intel Xeon).", "Our DFT code, r²SCAN single point with density of states (10 atoms, 147 k-points, 1,176-point k-mesh for the density of states): 9 s on 16 vCPUs (Intel Xeon).", "Our DFT code, r²SCAN+SOC single point with density of states (10 atoms, 147 k-points, 1,176-point k-mesh for the density of states): 46 s on 16 vCPUs (Intel Xeon).", "Together these used 28 vCPU-minutes."]}}